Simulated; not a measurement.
{"formula": "RbHgRhCl6", "space_group": "P312", "property": "band gap", "method": {"name": "HSE06, without phonons or spin–orbit coupling, but for the values that name the coupling", "program": "dft", "known_error": "In our tests on 13 compounds of Ru, Rh or Os without moments, to which it gave under 2.3 eV, HSE06's gap was always wider than the measured one, by 0.35 eV on average."}, "notes": ["If this gap lies between the filled and the empty d levels of Rh, excitations within that shell can absorb light far below it.", "HSE06's band edges were sought on its k-mesh, at points where the ground state's bands lie at or near their edges, and where its own levels pointed to a narrower gap. So a place that symmetry doesn't fix is usually taken from those bands, and is only rough.", "The change that spin–orbit coupling makes to the gap is from HSE06 made self-consistent with it.", "Coordinates of k are in the reciprocal axes of the conventional cell."], "structure": {"cell": {"a": 6.578, "c": 7.04}, "sites": [["Rb", "1a", 0, 0, 0], ["Hg", "1d", "1/3", "2/3", 0.5], ["Rh", "1f", "2/3", "1/3", 0.5], ["Cl", "6l", 0.3829, 0.0391, 0.6942]], "relaxed_in": "r²SCAN+rVV10", "starting_structure": "a calculated one from the Alexandria database"}, "values": {"band_gap_eV": 3.6, "gap_type": "indirect, but nearly direct", "valence_top_at": "L", "conduction_bottom_at": "near k = (0.65, −0.31, 0.21)", "least_direct_gap_eV": 3.62, "least_direct_gap_at": "L", "band_gap_with_spin_orbit_eV": 3.57, "least_direct_gap_with_spin_orbit_eV": 3.59}, "ground_state": {"method": "r²SCAN+rVV10", "program": "dft", "energy_above_hull_meV_per_atom": 45, "band_gap_eV": 2.27, "band_gap_with_spin_orbit_eV": 2.25, "magnetic_order": "none"}, "run_times": {"this_property": ["HSE06 single point with band energies, 2 runs (9 atoms, bands at 2 k-points): 24 s (3×3×3 k-mesh) and 40 s (4×4×4 k-mesh) on 16 vCPUs (Intel Xeon).", "HSE06+SOC single point with band energies (9 atoms, 3×3×3 k-mesh, bands at 2 k-points): 1.9 min on 16 vCPUs (AMD EPYC).", "Together these used 47 vCPU-minutes."]}}